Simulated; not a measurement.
{"formula": "ZnWO4", "space_group": "P2/c", "property": "the electronic and static permittivities, Born charges and optical vibrations at Γ", "method": {"name": "the dielectric response, starting from the crystal as relaxed in BLYP", "program": "our DFT code", "run_in": "BLYP", "as_run": ["Our DFT code calculated the response to a field and the vibrations at Γ by perturbation theory in BLYP, for the relaxed crystal."], "by_quantity": ["birefringence: BLYP, of the electrons alone, at long wavelengths; in size", "refractive index: BLYP, of the electrons alone, at long wavelengths"], "in_general": "Perturbation theory gives the electronic permittivity and, except in most magnets, the Born charges. Where it can't take the ground state's functional, another stands in. Harmonic vibrations give the ions' part. Against measurements, r²SCAN's electronic permittivity was typically 5% off (HSE06's 2%), at worst 31% high or 66% low, and the top frequency 3%. Across 120 crystals, r²SCAN's static permittivity was typically 4% off below 20, and 21% above. Our DFT code gives the electrons' response and force constants. A repeat uses VASP. Our own scripts take slopes where runs give only forces or Berry phases, impose symmetry and sum rules, find the modes, and apply Gonze and Lee's formulas."}, "notes": ["Our DFT code calculated the response to a field and the vibrations at Γ by perturbation theory in BLYP, for the relaxed crystal."], "values": {"electronic_permittivity": 5.11, "static_permittivity": 22.2, "refractive_index": 2.261, "birefringence": 0.209, "lowest_optical_vibration_at_Γ_in_cm⁻¹": 68, "highest_vibration_at_Γ_without_the_longitudinal_shift_in_cm⁻¹": 844, "highest_vibration_at_Γ_with_the_longitudinal_shift_in_cm⁻¹": 844}, "structure": {"cell": {"a": 4.782, "b": 5.942, "c": 4.994, "beta": 91.32}, "sites": [["Zn", "2e", 0, 0.1895, 0.25], ["W", "2f", 0.5, 0.681, 0.25], ["O", "4g", 0.2461, 0.1315, 0.5936], ["O", "4g", 0.286, 0.3944, 0.0601]], "relaxed_in": "BLYP", "starting_structure": "a measured one from the Crystallography Open Database"}, "notes_on_the_results": {"notes": ["Electronic permittivity ε∞, with the ions held: 4.72 along b, and from 4.96 to 5.67 in the plane of a and c, with a mean of 5.11. Well below the gap and above the vibrations, the mean gives a refractive index of 2.261, and the birefringence is 0.209.", "Born charges in e, as means over directions: Zn +2.95 (principal values +2.61, +2.76 and +3.47), W +6.00 (principal values +5.01, +5.49 and +7.50), O1 −2.14 (principal values −4.09, −1.37 and −0.95), O2 −2.34 (principal values −3.88, −2.16 and −0.96).", "Static permittivity, with the ions free and the cell held: 18.8 along b, and from 19.8 to 27.9 in the plane of a and c, with a mean of 22.2. Of the 17.1 that the ions add to the mean, 4.54 comes from the vibration at 119 cm⁻¹ (kinetic energy 52% Zn, 38% O and 10% W), 4.30 from that at 224 cm⁻¹ (80% O and 11% Zn) and 3.13 from that at 114 cm⁻¹ (79% Zn and 14% W). The polar vibrations' mean frequency, weighted by what each adds and taken over inverse squares, is 155 cm⁻¹.", "Optical vibrations at Γ, without the longitudinal shift, run from 68 to 844 cm⁻¹, and number 33. The lowest one's kinetic energy is 72% W and 21% Zn, and the highest one's 96% O. With the field that a long polar wave brings, the polar vibrations reach 842 cm⁻¹ at most, so the highest frequency is still the 844 of one that isn't polar."]}, "run_times": {"this_calculation": ["Our DFT code, BLYP DFPT Γ-point phonons, permittivity and Born charges with their ground state (12 atoms, 96 k-points, 384-point k-mesh for the field's response in a reduced basis): 2.9 min on 16 vCPUs (Intel Xeon)."]}}